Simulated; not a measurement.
{"formula": "ZnIn2SnAs4", "space_group": "I-42m", "property": "band gap under pressure", "method": {"name": "r²SCAN+rVV10, from cells of slightly less and more volume with the shape and atoms relaxed, at 0 K", "program": "dft", "known_error": "In our tests of r²SCAN on nine mostly stiff crystals without moments, the gap's dE/d ln V was on average 1.0 eV from the measured one and its dE/dP 7 meV per GPa, though a soft crystal's error per GPa can be many times that."}, "notes": ["The remaining notes are on the crystal's structure and ground state.", "The ground state's two gaps alone don't show whether spin–orbit coupling has inverted the bands.", "With spin–orbit coupling a gap in r²SCAN+rVV10 is usually too narrow, unless the bands are inverted, so it needn't be nearer the real one than the gap without."], "caution": "Some of these results are doubtful; see the notes after them.", "values": {"gap_slope_with_pressure_meV_per_GPa": 77.0, "gap_slope_with_log_volume_eV": -4.79, "least_direct_gap_slope_with_log_volume_eV": -4.79, "hydrostatic_bulk_modulus_GPa": 62.2}, "structure": {"cell": {"a": 5.958, "c": 11.958}, "sites": [["Zn", "2a", 0, 0, 0], ["In", "4d", 0, 0.5, 0.25], ["Sn", "2b", 0, 0, 0.5], ["As", "8i", 0.2389, 0.2389, 0.1193]], "relaxed_in": "r²SCAN+rVV10", "starting_structure": "a calculated one from the Materials Project"}, "ground_state": {"method": "r²SCAN+rVV10", "program": "dft", "energy_above_hull_meV_per_atom": 6, "band_gap_eV": 0.21, "band_gap_with_spin_orbit_eV": 0.11, "magnetic_order": "none"}, "notes_on_the_results": {"notes": ["With 1% less and more volume (steps of 0.01 in ln V), and the shape and atoms relaxed, the pressure changes by +0.64 and −0.61 GPa, which is a bulk modulus of 62.2 GPa. Each 1% of volume changes a by 0.34% and c by 0.31%.", "The r²SCAN+rVV10 gap changes by +48 meV when squeezed and by −48 meV when stretched, so dE/d ln V is −4.79 eV and dE/dP is 77.0 meV per GPa.", "The gap stays direct, so the least direct gap has nearly the same slope.", "Spin–orbit coupling may invert the bands, and these values, which leave it out, could then be far off.", "The remaining notes are on the crystal's structure and ground state.", "In r²SCAN+rVV10, a gap as narrow as this crystal's is often half the real one, or less."]}, "run_times": {"this_property": ["r²SCAN+rVV10 relaxation in a fixed cell, 5 runs (8 atoms, 200 k-points): from 10 s (1 step) to 32 s (4 steps) on 16 vCPUs (AMD EPYC), summing to 93 s.", "r²SCAN+rVV10 single point with band energies, 3 runs (8 atoms, 147 k-points, bands at 70 k-points): 23 to 44 s each on 4 vCPUs, summing to 1.9 min.", "Together these used 32 vCPU-minutes."]}}